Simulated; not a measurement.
{"material": "amorphous Zr₀.₉Hf₀.₁O₂ on GaN", "family": "amorphous insulators on GaN and silicon carbide", "design": {"channel": "GaN", "host": "Zr", "guest": "Hf", "share": 0.1, "nitrogen": 0}, "what": "one cell of amorphous Zr₀.₉Hf₀.₁O₂", "formula": "Hf3Zr30O66", "method": "Quenched from the melt with the learned potential PET-MAD, which also gave the vibrations, and relaxed with its cell in r²SCAN (our DFT code). The gap with vibrations is from one snapshot, so its difference from the gap at rest is noisy. A gap is at Γ. It passes over one filled level for every 20 anions, and up to as many empty ones that are spread over fewer than ten atoms. The optical permittivity is from r²SCAN in VASP.", "check_against_measurements": {"summary": "Barriers for holes were compared with 18 photoemission values from three groups, mostly of simple oxides on GaN. A change of insulator within one group's values was 0.63 eV off, against 1.03 eV for predicting no change, but among the metal oxides alone it was hardly better than predicting no change. Barriers for electrons failed the same check (1.6 eV off, no better than no change), and oxynitrides, the interface's own dipole and the other properties are unchecked.", "properties": {"barrier for holes": {"bar": "missed, with an error in a change of 0.63 eV, where 0.5 was allowed and predicting no change gives 1.03", "least_change_taken_as_resolved": "0.65 eV"}}, "failed": {"barrier for electrons": "an error in a change of 1.63 eV, against a bar of 0.50 and 1.60 for predicting no change"}}, "caveats": ["The hybrid's gaps of these glasses can miss those of real films by about 2 eV either way. Silica's is 9.9 eV against a measured 8.9 (Afanas'ev and Stesmans, 2000), and MgO's barriers on GaN are 2.3 eV for holes and 0.1 for electrons, against a measured 1.2 and 2.8 (Supardan and colleagues, 2019)."], "caution": "Some of these results are doubtful; see the notes after them.", "quench_ps": 14.1, "partly_crystallised": false, "density_g_cm3": 5.783, "optical_permittivity_zz": 4.571, "gap_ev": {"r2scan": 4.314, "hse06": 5.4, "dielectric_dependent_pbe0": 5.868, "dielectric_dependent_pbe0_with_vibrations": 5.813}, "cations": {"Hf": {"anions_around": 6.0, "median_bond_angstrom": 2.085}, "Zr": {"anions_around": 6.633, "median_bond_angstrom": 2.133}}, "largest_force_left_ev_angstrom": 0.068, "structure_from_learned_potential": {"lattice_angstrom": [[10.774, 0.0, 0.0], [0.0, 10.774, 0.0], [0.0, 0.0, 10.774]], "sites_fractional": [["Hf", 0.101, 0.9711, 0.6549], ["O", 0.3039, 0.4126, 0.4864], ["O", 0.2254, 0.4135, 0.988], ["O", 0.0991, 0.5734, 0.3802], ["Zr", 0.5064, 0.045, 0.0652], ["Zr", 0.9203, 0.2608, 0.425], ["Zr", 0.5838, 0.2503, 0.884], ["Zr", 0.4298, 0.0673, 0.6038], ["O", 0.697, 0.8977, 0.6897], ["O", 0.9049, 0.0914, 0.0738], ["O", 0.2885, 0.6754, 0.4981], ["Zr", 0.8546, 0.015, 0.9218], ["O", 0.4572, 0.6071, 0.0592], ["O", 0.3542, 0.485, 0.7322], ["O", 0.8268, 0.4792, 0.4032], ["Zr", 0.5947, 0.2312, 0.2986], ["Zr", 0.4617, 0.7416, 0.5128], ["O", 0.2567, 0.6933, 0.2148], ["Zr", 0.6436, 0.5202, 0.3935], ["O", 0.1193, 0.8879, 0.4808], ["O", 0.8476, 0.8746, 0.2278], ["O", 0.8141, 0.2332, 0.5776], ["O", 0.9342, 0.7545, 0.4334], ["O", 0.4389, 0.8737, 0.3704], ["O", 0.2121, 0.955, 0.9575], ["Zr", 0.3484, 0.2994, 0.0941], ["O", 0.8131, 0.9646, 0.467], ["O", 0.0318, 0.0568, 0.8139], ["Zr", 0.7583, 0.505, 0.8096], ["Zr", 0.2074, 0.2679, 0.5564], ["Hf", 0.9768, 0.9359, 0.3536], ["O", 0.719, 0.6615, 0.7085], ["O", 0.2477, 0.7264, 0.9554], ["O", 0.6196, 0.3872, 0.7393], ["Zr", 0.9658, 0.2365, 0.7184], ["Zr", 0.9488, 0.5244, 0.2617], ["O", 0.8122, 0.1332, 0.7816], ["Zr", 0.3281, 0.8563, 0.8308], ["O", 0.3742, 0.9125, 0.1406], ["O", 0.5413, 0.5731, 0.5525], ["Zr", 0.306, 0.9977, 0.3059], ["O", 0.5959, 0.4249, 0.2411], ["O", 0.6761, 0.6291, 0.9453], ["O", 0.9872, 0.8361, 0.9719], ["O", 0.6603, 0.0943, 0.9618], ["Zr", 0.681, 0.9013, 0.3201], ["Zr", 0.1907, 0.1346, 0.8986], ["O", 0.323, 0.4093, 0.2324], ["O", 0.4372, 0.8765, 0.6434], ["O", 0.5679, 0.1265, 0.7229], ["O", 0.6269, 0.7894, 0.1781], ["O", 0.909, 0.6035, 0.9191], ["Zr", 0.1476, 0.8086, 0.0933], ["O", 0.1845, 0.1859, 0.0929], ["O", 0.1742, 0.7934, 0.7082], ["Zr", 0.616, 0.7857, 0.8306], ["Zr", 0.8143, 0.7758, 0.5852], ["O", 0.0363, 0.1192, 0.5623], ["O", 0.9635, 0.4194, 0.0972], ["O", 0.0265, 0.2534, 0.9312], ["O", 0.2698, 0.025, 0.7328], ["O", 0.7734, 0.5813, 0.1769], ["O", 0.771, 0.2385, 0.3057], ["O", 0.5774, 0.0798, 0.4784], ["O", 0.7506, 0.8575, 0.9485], ["O", 0.4667, 0.4023, 0.9551], ["Zr", 0.7176, 0.0776, 0.6164], ["O", 0.1365, 0.9328, 0.2379], ["Zr", 0.0082, 0.2297, 0.1389], ["Hf", 0.284, 0.5444, 0.3469], ["O", 0.9632, 0.6472, 0.6478], ["Zr", 0.4424, 0.7404, 0.1846], ["O", 0.4676, 0.6228, 0.3343], ["Zr", 0.6104, 0.4892, 0.0677], ["O", 0.1608, 0.2546, 0.7406], ["O", 0.7148, 0.3801, 0.9549], ["O", 0.0366, 0.3477, 0.5553], ["Zr", 0.4699, 0.4087, 0.617], ["O", 0.3933, 0.1599, 0.9433], ["O", 0.9902, 0.1189, 0.3136], ["Zr", 0.0399, 0.4428, 0.9277], ["O", 0.138, 0.5696, 0.8286], ["O", 0.4465, 0.6994, 0.812], ["O", 0.5771, 0.3526, 0.4565], ["O", 0.3882, 0.142, 0.2288], ["O", 0.6612, 0.7541, 0.4514], ["O", 0.9141, 0.408, 0.7785], ["O", 0.5446, 0.2468, 0.1034], ["Zr", 0.0264, 0.7206, 0.8154], ["O", 0.0034, 0.6832, 0.1544], ["O", 0.3798, 0.2437, 0.6443], ["Zr", 0.333, 0.5507, 0.8969], ["O", 0.2872, 0.1014, 0.4707], ["O", 0.0272, 0.3508, 0.297], ["Zr", 0.0959, 0.6982, 0.5221], ["O", 0.4915, 0.9114, 0.9157], ["O", 0.9425, 0.8727, 0.6979], ["Zr", 0.8285, 0.7314, 0.0746], ["O", 0.6127, 0.0446, 0.2261]]}, "structure_after_r2scan": {"lattice_angstrom": [[10.652, 0.073, 0.31], [0.073, 10.931, -0.052], [0.31, -0.052, 10.684]], "sites_fractional": [["Hf", 0.1031, 0.9683, 0.6582], ["O", 0.3129, 0.4023, 0.47], ["O", 0.2092, 0.4227, 0.9976], ["O", 0.1113, 0.5697, 0.381], ["Zr", 0.4927, 0.0463, 0.0693], ["Zr", 0.928, 0.2846, 0.4286], ["Zr", 0.5801, 0.2439, 0.8788], ["Zr", 0.4336, 0.0624, 0.604], ["O", 0.6962, 0.8919, 0.7063], ["O", 0.8967, 0.08, 0.0726], ["O", 0.2975, 0.6679, 0.4939], ["Zr", 0.8468, 0.005, 0.9229], ["O", 0.439, 0.6212, 0.0448], ["O", 0.3581, 0.4853, 0.7153], ["O", 0.8404, 0.4649, 0.4112], ["Zr", 0.6207, 0.2491, 0.2715], ["Zr", 0.4688, 0.7367, 0.5164], ["O", 0.2608, 0.7019, 0.2218], ["Zr", 0.6652, 0.5329, 0.374], ["O", 0.1285, 0.8954, 0.4753], ["O", 0.845, 0.8856, 0.238], ["O", 0.8212, 0.2189, 0.5747], ["O", 0.9447, 0.7573, 0.4334], ["O", 0.4443, 0.8709, 0.3729], ["O", 0.2117, 0.9533, 0.9618], ["Zr", 0.325, 0.2945, 0.0926], ["O", 0.8157, 0.957, 0.4812], ["O", 0.0276, 0.0563, 0.8194], ["Zr", 0.751, 0.5, 0.8126], ["Zr", 0.215, 0.2645, 0.563], ["Hf", 0.9743, 0.9434, 0.3568], ["O", 0.7187, 0.6563, 0.7109], ["O", 0.2276, 0.7231, 0.9385], ["O", 0.622, 0.3803, 0.7297], ["Zr", 0.9643, 0.2339, 0.7246], ["Zr", 0.9637, 0.5308, 0.2651], ["O", 0.8073, 0.133, 0.7878], ["Zr", 0.3275, 0.855, 0.8266], ["O", 0.3727, 0.9099, 0.1463], ["O", 0.5526, 0.5676, 0.5401], ["Zr", 0.2957, 0.9918, 0.3135], ["O", 0.6385, 0.4335, 0.2181], ["O", 0.6611, 0.6116, 0.9518], ["O", 0.9834, 0.8367, 0.9789], ["O", 0.6508, 0.0886, 0.9637], ["Zr", 0.6658, 0.9161, 0.3359], ["Zr", 0.1784, 0.1306, 0.9046], ["O", 0.3718, 0.4303, 0.2034], ["O", 0.4359, 0.875, 0.6423], ["O", 0.5647, 0.1215, 0.7246], ["O", 0.6306, 0.8035, 0.183], ["O", 0.9045, 0.6045, 0.9222], ["Zr", 0.1498, 0.8081, 0.0957], ["O", 0.1616, 0.1922, 0.0898], ["O", 0.1768, 0.794, 0.7032], ["Zr", 0.6145, 0.7736, 0.8437], ["Zr", 0.8173, 0.7746, 0.5918], ["O", 0.0579, 0.1234, 0.5761], ["O", 0.943, 0.4268, 0.1034], ["O", 0.0043, 0.2558, 0.9361], ["O", 0.2688, 0.0253, 0.7353], ["O", 0.7878, 0.6165, 0.2344], ["O", 0.8014, 0.2505, 0.2666], ["O", 0.5914, 0.0501, 0.4854], ["O", 0.747, 0.8457, 0.9577], ["O", 0.4445, 0.3943, 0.939], ["Zr", 0.7253, 0.067, 0.6256], ["O", 0.132, 0.938, 0.2344], ["Zr", 0.9729, 0.2336, 0.1411], ["Hf", 0.2997, 0.5382, 0.3444], ["O", 0.9698, 0.6545, 0.6486], ["Zr", 0.4483, 0.744, 0.1831], ["O", 0.4821, 0.6215, 0.324], ["Zr", 0.5613, 0.4752, 0.0598], ["O", 0.1608, 0.2589, 0.7518], ["O", 0.6972, 0.3744, 0.9505], ["O", 0.0427, 0.3482, 0.5583], ["Zr", 0.4845, 0.4027, 0.603], ["O", 0.3855, 0.1592, 0.9478], ["O", 0.9849, 0.1237, 0.3283], ["Zr", 0.0288, 0.4425, 0.9299], ["O", 0.1336, 0.5588, 0.8188], ["O", 0.4437, 0.6972, 0.8012], ["O", 0.5902, 0.3499, 0.4325], ["O", 0.3589, 0.1352, 0.2166], ["O", 0.665, 0.7592, 0.4559], ["O", 0.9114, 0.4074, 0.7777], ["O", 0.5318, 0.2569, 0.0992], ["Zr", 0.0295, 0.7171, 0.8234], ["O", 0.0114, 0.685, 0.1551], ["O", 0.3899, 0.2437, 0.6373], ["Zr", 0.3203, 0.5484, 0.8821], ["O", 0.2992, 0.0999, 0.4742], ["O", 0.0455, 0.3534, 0.2874], ["Zr", 0.1043, 0.7037, 0.518], ["O", 0.4844, 0.903, 0.9212], ["O", 0.9402, 0.8756, 0.7058], ["Zr", 0.8273, 0.7451, 0.0995], ["O", 0.6035, 0.0582, 0.2297]]}, "notes_on_the_results": {"known_limit": "Against 12 measured cases on GaN and SiC, ten of this method's conduction edges were within about 0.8 eV, as often high as low. MgO's was about 3 eV too low, and that of an oxide of Al and Ti 1.5 eV too high. So a change in the barrier for electrons between insulators was no better than predicting none. "}, "run_times": ["r²SCAN and HSE06 on the channel's crystal in our DFT code (4 atoms): 11 s on 16 vCPUs (Intel Xeon).", "melt, quench and vibrations of the glass with PET-MAD, 6 runs (99 atoms): 2,124 to 2,845 s each on 4 vCPUs (AMD EPYC).", "r²SCAN relaxation of the glass in our DFT code, 6 runs (99 atoms): 138 to 307 s each on 16 vCPUs (AMD EPYC).", "levels of the glass in our DFT code, once with HSE06 and twice with dielectric-dependent PBE0, 6 runs (99 atoms): 221 to 571 s each on 16 vCPUs (AMD EPYC, Intel Xeon).", "melt and quench of the insulator on the channel with PET-MAD, 10 runs (282 atoms): 1,167 to 2,170 s each on 16 vCPUs (AMD EPYC, Intel Xeon).", "r²SCAN relaxation of the stack in our DFT code, 10 runs (372 atoms): 311 to 715 s each on 16 vCPUs (AMD EPYC, Intel Xeon)."]}